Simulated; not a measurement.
{"formula": "CuV2Te4", "space_group": "Pm", "property": "band gap", "method": {"name": "HSE06, without phonons or spin–orbit coupling", "program": "dft", "known_error": "In our tests HSE06 left no gap in two magnets that are measured to have one of about 1 eV or more."}, "notes": ["The calculation keeps the crystal's symmetry, so it could miss a gap that needs orbitals or charges to order, or atoms to pair.", "The remaining notes are on the crystal's structure and ground state.", "r²SCAN can give a metal moments that are too large, or that the real one lacks, and can choose the wrong order."], "values": {"band_gap_eV": 0.0}, "structure": {"cell": {"a": 6.681, "b": 3.946, "c": 6.986, "beta": 107.71}, "sites": [["Cu", "1a", 0, 0, 0], ["V", "1a", 0.1874, 0, 0.4144], ["V", "1b", 0.6033, 0.5, 0.4051], ["Te", "1a", 0.4046, 0, 0.1471], ["Te", "1a", 0.8798, 0, 0.6191], ["Te", "1b", 0.3907, 0.5, 0.6663], ["Te", "1b", 0.8986, 0.5, 0.1874]], "relaxed_in": "r²SCAN", "starting_structure": "a calculated one, made by putting other elements into a structure from the Materials Project or the Crystallography Open Database and relaxing it with the learned potential PET-OMat"}, "ground_state": {"method": "r²SCAN", "program": "dft", "energy_above_hull_meV_per_atom": 40, "band_gap_eV": 0.0, "band_gap_with_spin_orbit_eV": 0.0, "magnetic_order": "ferromagnetic"}, "notes_on_the_results": {"notes": ["Neither spin has a gap at the Fermi level in HSE06."]}, "run_times": {"this_property": ["HSE06 single point with band energies, 2 runs (7 atoms, 96 k-points, bands at 10 k-points, spin-polarised): 1.9 to 2.1 min each on 16 vCPUs (AMD EPYC).", "PBEsol+U single point, 2 runs (7 atoms, 18 k-points, spin-polarised): 9 to 13 s each on 4 vCPUs (AMD EPYC).", "PBEsol+U search for the lowest filling of the orbitals (7 atoms, 18 k-points, spin-polarised, light settings): 37 s on 4 vCPUs (AMD EPYC).", "Together these used 68 vCPU-minutes."]}}